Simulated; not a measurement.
{"formula": "DyH2I", "space_group": "R-3m", "property": "orbital make-up of the electronic states", "method": {"name": "r²SCAN+rVV10, with Löwdin's projections of the states", "program": "our DFT code", "known_error": "In our tests on 61 crystals, our DFT code and VASP agreed within 0.05 eV on a centre and 1 point on a share nine times in ten, but another choice of orbitals often changes a share by 10 to 60% of itself, and typically moves a centre by 0.1 eV, or by 0.3 for an early metal's d and 0.7 for a metal's p."}, "notes": ["Our DFT code projects the states on free atoms' orbitals, made orthogonal by Löwdin's method, and our own script averages over energy, so counts and shares are approximate.", "A shell's centre is the mean energy of the middle 80% of its filled states, over all its element's atoms, and its marks are the means around their 10% and 90% points. Its count includes its share of the bonds, so a formally empty shell has one too.", "Energies are from the valence-band top, and states are counted down to −12 eV, or −17 for Dy 5d and I 5p. A shell may have gaps between its marks, so its centre is a mean and needn't be a level. Weight in a distant band can pull a mark far out, and the centre too.", "The shares of the highest filled and the lowest empty state are means over any states that are degenerate with them. Those within 0.3 eV can differ, since a flatter band nearby can outweigh that state.", "The rest of the states lies in shells that aren't named, such as most elements' outer s, or in no orbital, as between the atoms. Most metals' empty p shells aren't projected on, so their neighbours' counts and shares take in part of that weight.", "The d shell of Dy is wide enough to take in part of the neighbours' states, so its weight in the filled states can be too high.", "These states are calculated without spin–orbit coupling, which would split I 5p.", "The remaining notes are on the crystal's structure and ground state.", "Dy is calculated as trivalent, with its 4f electrons held in the core, so their moment and levels are left out. Its PAW file is pslibrary's, regenerated with an added f projector that was set by agreement with VASP.", "The gap in r²SCAN+rVV10 is typically 20 to 30% too narrow, by our tests.", "The ground state's values with spin–orbit coupling are our DFT code's without it, plus the changes that VASP finds in r²SCAN, since our DFT code can't add it with our PAW files that hold 4f electrons in the core."], "structure": {"cell": {"a": 3.834, "c": 33.013}, "sites": [["Dy", "6c", 0, 0, 0.1191], ["H", "6c", 0, 0, 0.186], ["H", "6c", 0, 0, 0.457], ["I", "6c", 0, 0, 0.2795]], "relaxed_in": "r²SCAN+rVV10", "starting_structure": "a calculated one, made by putting other elements into a structure from the Materials Project or the Crystallography Open Database and relaxing it with the learned potential PET-OMat"}, "values": {"filled_shells": {"Dy 5d": {"electrons_per_atom": 2.0, "centre_eV": -3.47, "lower_mark_eV": null, "upper_mark_eV": -1.9}, "H 1s": {"electrons_per_atom": 1.2, "centre_eV": -3.86, "lower_mark_eV": -6.0, "upper_mark_eV": -2.1}, "I 5p": {"electrons_per_atom": 5.2, "centre_eV": -2.83, "lower_mark_eV": -4.6, "upper_mark_eV": -1.6}}, "shares_within_0.3_eV_of_the_valence_band_top_percent": {"H 1s": 74, "I 5p": 15, "Dy 5d": 8, "the rest": 3}, "shares_within_0.3_eV_of_the_conduction_band_bottom_percent": {"Dy 5d": 81, "I 5p": 13, "H 1s": 1, "the rest": 6}, "shares_of_the_highest_filled_state_percent": {"H 1s": 88, "I 5p": 6, "Dy 5d": 1, "the rest": 5}, "shares_of_the_lowest_empty_state_percent": {"Dy 5d": 76, "I 5p": 18, "H 1s": 2, "the rest": 5}}, "ground_state": {"method": "r²SCAN+rVV10", "program": "our DFT code", "energy_above_hull_meV_per_atom": 2, "magnetic_order_without_4f_moments": "none"}, "notes_on_the_results": {"notes": ["Part of Dy 5d lies far down, among the s bands, which pull its lower mark down to −6.9 eV, so that isn't given as a value."]}, "run_times": {"this_property": ["Our DFT code, r²SCAN+rVV10 single point with density of states (8 atoms, 8×8×8 k-mesh, 17×17×17 k-mesh for the density of states): 24 s on 16 vCPUs (Intel Xeon)."]}}